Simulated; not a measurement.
{"formula": "CaCuP", "space_group": "I4_1md", "property": "Bader charges", "method": {"name": "r²SCAN, with Bader's analysis of the density", "program": "our DFT code", "known_error": "In our tests on over 100 crystals, our DFT code's and VASP's mean charges of an element differed by 0.01 e in the median, and by about 0.3 e at most, in perchlorates, where our DFT code's match a calculation with all the electrons."}, "notes": ["A Bader charge is not an oxidation state: in a salt it's usually smaller, and in an alloy it also counts how the atoms share the space.", "Our own script averages the atoms' charges, and gives any maximum of the density on a bond between two like atoms of a non-metal or metalloid to those atoms.", "Electrons between the atoms, as in an electride, count as an atom's unless the density has a maximum there."], "caution": "The crystal's structure or ground state is in some doubt; see the notes after the results.", "values": {"mean_charges_e": {"Ca": 1.43, "Cu": -0.12, "P": -1.31}, "mean_basin_volumes_Å3": {"Ca": 13.3, "Cu": 16.8, "P": 25.2}}, "structure": {"cell": {"a": 4.009, "c": 13.776}, "sites": [["Ca", "4a", 0, 0, 0], ["Cu", "4a", 0, 0, 0.4162], ["P", "4a", 0, 0, 0.5841]], "relaxed_in": "r²SCAN", "starting_structure": "a calculated one from the Alexandria database"}, "ground_state": {"method": "r²SCAN", "program": "our DFT code", "energy_above_hull_meV_per_atom": 60, "magnetic_order": "none"}, "notes_on_the_results": {"notes": ["The remaining notes are on the crystal's structure and ground state.", "The crystal lies 60 meV per atom above another structure of this formula, one from the Materials Project in space group P6_3/mmc."]}, "run_times": {"this_property": ["Our DFT code, r²SCAN single point with Bader charges (6 atoms, 800 k-points): 31 s on 4 vCPUs (Intel Xeon)."]}}